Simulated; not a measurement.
{"formula": "CoTiF6", "space_group": "R-3", "property": "a calculation that gave no result", "of": {"calculation": "a core-hole calculation", "settings": {"element": "Ti", "functional": "hse06"}}, "method": {"name": "a core-hole calculation in HSE06, for the crystal as relaxed in r²SCAN+U (U = 2.3 eV on Co and 1.4 eV on Ti)", "program": "dft"}, "notes": ["The remaining notes are on the crystal's structure and ground state.", "In our tests on five chlorides and bromides, the gap in r²SCAN with a U was up to 1.5 eV too narrow. We have tested no fluoride, whose gap may be several eV too narrow.", "r²SCAN+U can choose the wrong magnetic order, or give one to a crystal that really has none."], "structure": {"cell": {"a": 5.193, "c": 13.442}, "sites": [["Co", "3a", 0, 0, 0], ["Ti", "3b", 0, 0, 0.5], ["F", "18f", 0.0161, 0.4011, 0.2472]], "relaxed_in": "r²SCAN+U (U = 2.3 eV on Co and 1.4 eV on Ti)", "starting_structure": "a calculated one, made by putting other elements into a structure from the Materials Project or the Crystallography Open Database and relaxing it with the learned potential PET-OMat"}, "ground_state": {"method": "r²SCAN+U", "program": "dft", "energy_above_hull_meV_per_atom": 0, "magnetic_order": "antiferromagnetic"}, "notes_on_the_results": {"notes": ["The electrons did not reach self-consistency."]}, "run_times": {"this_calculation": ["HSE06 single point (16 atoms, 36 k-points, spin-polarised): 4.2 min on 16 vCPUs (AMD EPYC).", "PBEsol+U DFPT permittivity and Born charges with their ground state (16 atoms, 60 k-points, further k-points of its own for the field's response, spin-polarised): 98 s on 16 vCPUs (AMD EPYC).", "pydefect, image-charge correction: 2 s on 4 vCPUs (AMD EPYC).", "HSE06 ΔSCF core-level binding energy from a ground state and a core-hole run, with its SCF unconverged (64 atoms, 9 k-points, spin-polarised): 31 min on 32 vCPUs (Intel Xeon).", "Together these used 18 vCPU-hours."]}}